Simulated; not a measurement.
{"formula": "Sn2GeF8", "space_group": "C2/m", "property": "Raman spectrum", "method": {"name": "harmonic modes at Γ, from force constants by displacements in r²SCAN+rVV10, and Born charges and Raman tensors by perturbation theory in r²SCAN, with Placzek's formula for a powder's areas at 532 nm and 300 K, off resonance", "program": "The DFT code, with our own scripts for the modes, their symmetries and their areas", "known_error": "In our tests on 40 insulators, half of 110 measured Raman lines were met within 1.4%, and nine in ten within 7%; none of those crystals had an imaginary mode at Γ."}, "notes": ["Strongest means of largest area. Widths aren't calculated, and a narrow line may stand taller.", "A mode whose frequency is imaginary or zero has no Raman strength.", "Only a few kinds of bond are examined in naming a mode's motion, so it may also stretch others.", "A negative frequency is an imaginary one.", "Wavevectors q are in the reciprocal axes of the conventional cell.", "The values leave out spin–orbit coupling.", "The remaining notes are on the crystal's structure and ground state.", "The gap of a halide in r²SCAN+rVV10 is typically 25 to 35% too narrow, by our tests."], "caution": "Some of these results are doubtful; see the notes after them.", "structure": {"cell": {"a": 9.406, "b": 7.13, "c": 5.32, "beta": 105.67}, "sites": [["Sn", "4i", 0.355, 0, 0.7097], ["Ge", "2a", 0, 0, 0], ["F", "4i", 0.1148, 0, 0.7795], ["F", "4i", 0.3999, 0, 0.1167], ["F", "8j", 0.1152, 0.1785, 0.1966]], "relaxed_in": "r²SCAN+rVV10", "starting_structure": "a calculated one from the Alexandria database"}, "values": {"lines_allowed_by_symmetry": 15, "strongest_line_cm-1": null, "strongest_line_percent_of_area": null, "strongest_line_efficiency_1e-9_per_cm_per_sr": null, "total_efficiency_1e-9_per_cm_per_sr": null, "lines": [{"frequency_cm-1": -30, "symmetry": "Bg", "area_percent_of_strongest": null, "kinetic_energy_and_motion": "F 100%; turns GeF₆ groups"}, {"frequency_cm-1": 79, "symmetry": "Ag", "area_percent_of_strongest": null, "kinetic_energy_and_motion": "Sn 62%, F 38%"}, {"frequency_cm-1": 90, "symmetry": "Bg", "area_percent_of_strongest": null, "kinetic_energy_and_motion": "Sn 77%, F 23%"}, {"frequency_cm-1": 118, "symmetry": "Ag", "area_percent_of_strongest": null, "kinetic_energy_and_motion": "F 63%, Sn 37%; turns GeF₆ groups"}, {"frequency_cm-1": 135, "symmetry": "Bg", "area_percent_of_strongest": null, "kinetic_energy_and_motion": "F 80%, Sn 20%"}, {"frequency_cm-1": 164, "symmetry": "Bg", "area_percent_of_strongest": null, "kinetic_energy_and_motion": "F 98%"}, {"frequency_cm-1": 168, "symmetry": "Ag", "area_percent_of_strongest": null, "kinetic_energy_and_motion": "Sn 91%"}, {"frequency_cm-1": 274, "symmetry": "Ag", "area_percent_of_strongest": null, "kinetic_energy_and_motion": "F 97%; stretches Sn–F"}, {"frequency_cm-1": 296, "symmetry": "Bg", "area_percent_of_strongest": null, "kinetic_energy_and_motion": "F 100%; bends GeF₆ groups"}, {"frequency_cm-1": 312, "symmetry": "Ag", "area_percent_of_strongest": null, "kinetic_energy_and_motion": "F 100%; bends GeF₆ groups"}, {"frequency_cm-1": 316, "symmetry": "Ag", "area_percent_of_strongest": null, "kinetic_energy_and_motion": "F 100%; bends GeF₆ groups"}, {"frequency_cm-1": 394, "symmetry": "Ag", "area_percent_of_strongest": null, "kinetic_energy_and_motion": "F 93%; stretches Sn–F"}, {"frequency_cm-1": 404, "symmetry": "Bg", "area_percent_of_strongest": null, "kinetic_energy_and_motion": "F 100%; stretches Ge–F antisymmetrically"}, {"frequency_cm-1": 450, "symmetry": "Ag", "area_percent_of_strongest": null, "kinetic_energy_and_motion": "F 100%; stretches Ge–F antisymmetrically"}, {"frequency_cm-1": 614, "symmetry": "Ag", "area_percent_of_strongest": null, "kinetic_energy_and_motion": "F 100%; stretches Ge–F symmetrically"}], "optical_modes_by_where_symmetry_allows_them": {"Raman": "9Ag + 6Bg", "infrared": "6Au + 9Bu"}, "mean_electronic_permittivity": 2.74}, "ground_state": {"method": "r²SCAN+rVV10", "program": "dft", "energy_above_hull_meV_per_atom": 24, "magnetic_order": "none"}, "notes_on_the_results": {"notes": ["By the unsettled areas, the line of largest area above 50 cm⁻¹, at 614 cm⁻¹ and of symmetry Ag, has an efficiency of 221 × 10⁻⁹ per cm and steradian, and 53% of the area of all the lines above 50 cm⁻¹. Together, they have 415 × 10⁻⁹ per cm and steradian.", "No strongest line or area counts as a value, since the structure is unstable as calculated.", "In the vibration at 614 cm⁻¹, with the largest move of an atom taken as 0.1 Å, the first-order changes of length include +0.10 Å for Ge–F (1.80 to 1.81 Å long) and −0.09 to 0.00 Å for Sn–F (2.09 to 2.39 Å long, and changing most at 2.39).", "For the three strongest lines by the unsettled areas, the sites with at least 15% of the kinetic energy are: F3 (65%) and F1 (35%) in the Ag line at 614 cm⁻¹; Sn (62%), F3 (21%) and F1 (15%) in the Ag line at 79 cm⁻¹; F2 (91%) in the Ag line at 394 cm⁻¹. An element's sites are numbered in the structure's order.", "An imaginary frequency means that in r²SCAN+rVV10 the crystal would distort along that vibration. Moving the atoms along the vibration at 30i cm⁻¹ would lower the space group to P-1.", "Its harmonic spectrum, by frozen waves, has a mode of 38i cm⁻¹ at q = (0, 0, 1/2), so the crystal may distort at 0 K, and all of this is for the undistorted structure."]}, "run_times": {"this_property": ["r²SCAN+rVV10 finite-difference Γ-point phonons with their ground state (11 atoms, 60 k-points): 85 s on 16 vCPUs (Intel Xeon).", "r²SCAN DFPT permittivity and Born charges with their ground state (11 atoms, 60 k-points, further k-points of its own for the field's response): 9 s on 16 vCPUs (AMD EPYC).", "r²SCAN DFPT Raman tensors and χ⁽²⁾ with their ground state (11 atoms, 3×3×3 k-mesh, 80-point k-mesh for the density and further k-points of its own for the field's response): 40 s on 16 vCPUs (Intel Xeon).", "Together these used 36 vCPU-minutes."]}}